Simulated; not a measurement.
{"formula": "Ra2SrF6", "space_group": "Immm", "property": "band gap", "method": {"name": "HSE06, without phonons or spin–orbit coupling, but for the values that name the coupling", "program": "dft"}, "notes": ["HSE06's band edges were sought on its k-mesh, at points where the ground state's bands lie at or near their edges, and where its own levels pointed to a narrower gap. So a place that symmetry doesn't fix is usually taken from those bands, and is only rough.", "The change that spin–orbit coupling makes to the gap is from HSE06 made self-consistent with it.", "Coordinates of k are in the reciprocal axes of the conventional cell.", "The remaining notes are on the crystal's structure and ground state.", "Nearly all the compounds of Ra from which the hull is built are copies of like elements' compounds, so a missing competing phase is likelier than usual."], "values": {"band_gap_eV": 7.98, "gap_type": "indirect", "valence_top_at": "near k = (0.54, 0, 0)", "conduction_bottom_at": "Γ", "least_direct_gap_eV": 8.01, "least_direct_gap_at": "Γ", "band_gap_with_spin_orbit_eV": 7.8, "least_direct_gap_with_spin_orbit_eV": 7.85}, "structure": {"cell": {"a": 4.375, "b": 6.227, "c": 13.073}, "sites": [["Ra", "4i", 0, 0, 0.3361], ["Sr", "2a", 0, 0, 0], ["F", "4h", 0, 0.2732, 0.5], ["F", "8l", 0, 0.2375, 0.1569]], "relaxed_in": "r²SCAN", "starting_structure": "a guess, made by putting other elements into another crystal's structure, with its cell estimated from like compounds, by learned potentials and a fit to DFT's volumes"}, "ground_state": {"method": "r²SCAN", "program": "dft", "energy_above_hull_meV_per_atom": 23, "band_gap_eV": 6.67, "band_gap_with_spin_orbit_eV": 6.55, "magnetic_order": "none"}, "notes_on_the_results": {"on_the_method": {"known_error": "In our tests on 19 halides to which it gave over 6 eV, HSE06 was 2 eV narrower than the measured gap on average."}}, "run_times": {"this_property": ["HSE06 single point with band energies, 2 runs (9 atoms): 13 s (36 k-points, bands at 5 k-points) and 19 s (32 k-points, bands at 2 k-points) on 16 vCPUs (Intel Xeon).", "HSE06+SOC single point with band energies (9 atoms, 32 k-points, bands at 2 k-points): 5.0 min on 32 vCPUs (Intel Xeon).", "Together these used 2.8 vCPU-hours."]}}